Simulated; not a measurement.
{"formula": "Ag5(BF4)2F4", "space_group": "P-1", "property": "magnetic ground state among collinear orders", "method": {"name": "r²SCAN", "program": "dft", "known_error": "On insulators without a U in our tests, it told rightly whether a magnet has a net moment or is an antiferromagnet in 124 of 135, missed measured ordered moments by 0.4 μB on average, and gave an order to 9 of 22 that really have none. Its competing phases and elements may have used one too. Put on one zero, their energies agreed within 0.13 meV per atom in nine of ten, but about one magnetic run in fifty ended in another state."}, "notes": ["The moments are spins alone, and a site's is that within a sphere whose radius is about 0.4 of its atom's shortest bond.", "A label such as Ag1 counts that element's sites, in the structure's order."], "caution": "Some of these results are doubtful; see the notes after them.", "structure": {"cell": {"a": 6.664, "b": 6.765, "c": 6.704, "alpha": 64.77, "beta": 68.29, "gamma": 71.3}, "sites": [["Ag", "1a", 0, 0, 0], ["Ag", "2i", 0.0849, 0.3416, 0.3177], ["Ag", "2i", 0.4454, 0.7853, 0.1844], ["B", "2i", 0.388, 0.7419, 0.6865], ["F", "2i", 0.0716, 0.7107, 0.2816], ["F", "2i", 0.2335, 0.8698, 0.5604], ["F", "2i", 0.193, 0.148, 0.0657], ["F", "2i", 0.2972, 0.5678, 0.8736], ["F", "2i", 0.4407, 0.8747, 0.765], ["F", "2i", 0.4206, 0.3482, 0.4526]], "relaxed_in": "r²SCAN", "starting_structure": "a calculated one from the Alexandria database"}, "values": {"magnetic_order": "antiferromagnetic", "kind_of_order_is_decided_in_this_method": true, "net_moment_μB_per_formula_unit": 0.0, "site_moments_μB": {"Ag1": [0.49, -0.49], "F1": [0.09, -0.09], "F3": [0.09, -0.09]}, "list_of_orders": [{"order": "the ground state's order (spins opposed in all of the Ag1–Ag1 pairs at 6.66 Å, all at 6.70 Å and none at 6.76 Å)", "energy_meV_per_magnetic_atom": -4.0}, {"order": "spins opposed in none of the Ag1–Ag1 pairs at 6.66 Å, all at 6.70 Å and none at 6.76 Å", "energy_meV_per_magnetic_atom": -4.0}, {"order": "spins opposed in all of the Ag1–Ag1 pairs at 6.66 Å, all at 6.70 Å and all at 6.76 Å", "energy_meV_per_magnetic_atom": -1.9}, {"order": "spins opposed in none of the Ag1–Ag1 pairs at 6.66 Å, all at 6.70 Å and all at 6.76 Å", "energy_meV_per_magnetic_atom": -1.9}, {"order": "parallel spins", "energy_meV_per_magnetic_atom": 0}]}, "ground_state": {"method": "r²SCAN", "program": "dft", "energy_above_hull_meV_per_atom": 14}, "notes_on_the_results": {"notes": ["By their coarse meshes of k-points, the list's energies can be several meV off.", "The crystal's relaxation moved far from the starting structure.", "Spins are opposed in all of the Ag1–Ag1 pairs at 6.66 Å and in all at 6.70 Å. The spins form alternating (101) layers, 4.9 Å apart. With its spins parallel, the net moment is 1.00 μB per formula unit, which counts the spin outside the spheres too.", "This is the lowest state found from 13 collinear starts. The list's distances and energies, per magnetic atom, are from rougher runs with fewer k-points, on the structure relaxed from parallel spins. With the full k-points, and relaxed only where that promised a gain, this state lies 4.0 meV per magnetic atom below parallel spins. Relaxing this order promised next to no gain, so its structure is the one to which the parallel start relaxed. The list leaves out further states, from −1.5 up. The atoms that count as magnetic here are 1/5 of the Ag.", "Without a U, the gap in r²SCAN of a compound with moments on an open d shell can be several times too narrow."]}}